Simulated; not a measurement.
{"formula": "CaAl2", "space_group": "Fd-3m", "property": "relaxed structure and ground state", "method": {"name": "PBE", "program": "VASP 6.6.1", "in_general": "The crystal is relaxed with density functional theory in VASP, a plane-wave PAW code, using PBE, a GGA functional, with spin. DFT starts from a learned potential's guess (PET-MAD or PET-OMat) where that lies near the starting structure, and from the starting structure too where the guess goes far. A few collinear magnetic orders are tried wherever a moment survives, and the relaxation keeps the starting symmetry unless such an order lowers it. All this is at 0 K, for perfectly ordered crystals, without zero-point energy, spin–orbit coupling, a Hubbard U or long-range dispersion forces. VASP gives the energies, forces and stresses, and our own optimiser moves the atoms and the cell, with the stress corrected for the finite cutoff."}, "structure": {"origin_choice": 2, "cell": {"a": 8.005}, "sites": [["Ca", "8a", 0.125, 0.125, 0.125], ["Al", "16d", 0.5, 0.5, 0.5]], "relaxed_in": "PBE", "starting_structure": "a measured one from the Crystallography Open Database", "before_relaxation": {"space_group": "Fd-3m", "origin_choice": 2, "cell": {"a": 8.02}, "sites": [["Ca", "8a", 0.125, 0.125, 0.125], ["Al", "16d", 0.5, 0.5, 0.5]]}}, "values": {"volume_Å3_per_atom": 21.37, "density_g_per_cm3": 2.44, "formation_energy_eV_per_atom": -0.334, "band_gap_eV": 0.0, "magnetic_order": "none"}, "measured": ["Measured at an unlisted temperature: a = 8.020 Å (Zeitschrift für Kristallographie 100, 540, 1939; COD 1010450). Cells that old were often given in kX units, and so may be 0.2% too short. The relaxed volume is 0.6% smaller."], "notes_on_the_results": {"notes": ["Relaxed CaAl₂: space group Fd-3m, 6 atoms in the primitive cell, 21.37 Å³ per atom, 2.44 g/cm³", "Neighbours: Ca has 12 Al at 3.32 Å and 4 Ca at 3.47 Å. Al has 6 Al at 2.83 Å and 6 Ca at 3.32 Å [icosahedron].", "Formation energy: −0.334 eV per atom, from fcc Ca (space group Fm-3m) and fcc Al (space group Fm-3m).", "Magnetism: no moments survive from a start with parallel spins.", "Band gap (PBE): none, so it is a metal. The density of states at the Fermi level, averaged over about 0.1 eV, is 0.46 per eV per atom."]}, "run_times": {"this_calculation": ["VASP, PBE single point, 2 runs (6 atoms): 10 s (4×4×4 k-mesh, spin-polarised, light settings) and 14 s (7×7×7 k-mesh) on 16 vCPUs.", "The learned potential PET-OMat, finite-difference Hessian to precondition DFT's relaxation (6 atoms): 8 s on 4 vCPUs (AMD EPYC).", "VASP, PBE relaxation (6 atoms, 6×6×6 k-mesh, 2 steps): 14 s on 16 vCPUs (Intel Xeon).", "VASP, PBE single point with band energies (6 atoms, 7×7×7 k-mesh, bands at 45 k-points): 24 s on 16 vCPUs (Intel Xeon).", "Together these used 17 vCPU-minutes."]}}